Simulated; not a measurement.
{"series": "dissociative adsorption, as the face changes (reaction: Ge₂H₆(g) → GeH₃* + GeH₃*; crystal: Si; cover of the other sites: none; at whichever two nearby dimer atoms give the lowest path (bare Si and bare Si))", "what_changes": "the face", "about": "These values are gathered from the members' own records, and the series may have further members that aren't given here. A pair of members is compared in the methods that have both. The methods disagree on it if two put it in opposite orders, each by more than any stated margin, and it's otherwise too close to tell if one is within that margin. Signs are counted likewise. A percentage is null where the mean size is within the margin. Agreement between methods doesn't show that they're right.", "quantities": [{"quantity": "the barrier from the lowest earlier minimum on the surface to the saddle, in eV", "methods_and_checks": ["Plane-wave PAW DFT on slabs in the DFT code, with no zero-point terms. A learned potential proposed the structures, r²SCAN+rVV10 converged them, and any other method is a single point on those. This sort of step missed our check against measurements. Against 3 measured activation energies of hydrides' and HCl's sticking on Si(001) and Ge(001), with zero-point terms added and the lowest of our mechanisms for each, r²SCAN+rVV10 was off by 0.33 eV on average (98% of their mean size), and too low in each. On the same structures the error was 0.26 eV (77%) in HSE06-D3(BJ), 0.21 eV (62%) in rev-vdW-DF2, 0.19 eV (57%) in RPBE. An apparent activation energy of sticking is only a rough measure of the saddle's energy from the gas. RPBE has no dispersion term, so can put a state that dispersion binds, as it does a large adsorbed molecule, far too high. The methods' agreement is therefore also counted without it."], "members": [{"member": "(001)-2×1", "note": "Its own record lists a doubt.", "r²SCAN+rVV10": 0.62, "HSE06-D3(BJ)": 0.58, "rev-vdW-DF2": 0.6, "RPBE": 0.73}, {"member": "(001)-2×1 in a cell of four dimers", "note": "Its own record lists a doubt.", "r²SCAN+rVV10": 0.61, "HSE06-D3(BJ)": 0.57, "rev-vdW-DF2": 0.58, "RPBE": 0.71}], "agreement": {"margin": 0.03, "all methods but RPBE": {"on_each_member's_sign": {"agree": 2, "disagree": 0}, "on_each_pair's_order": {"agree": 0, "disagree": 0, "too_close_to_tell": 1}}, "all methods": {"on_each_member's_sign": {"agree": 2, "disagree": 0}, "on_each_pair's_order": {"agree": 0, "disagree": 0, "too_close_to_tell": 1}}, "HSE06-D3(BJ) against r²SCAN+rVV10": {"on_each_member's_sign": {"agree": 2, "disagree": 0}, "on_each_pair's_order": {"agree": 0, "disagree": 0, "too_close_to_tell": 1}, "mean_difference": -0.04, "mean_absolute_difference_as_percent_of_the_mean_size": 6.5, "mean_absolute_difference_in_changes_between_members_as_percent_of_their_mean_size": null}, "rev-vdW-DF2 against r²SCAN+rVV10": {"on_each_member's_sign": {"agree": 2, "disagree": 0}, "on_each_pair's_order": {"agree": 0, "disagree": 0, "too_close_to_tell": 1}, "mean_difference": -0.025, "mean_absolute_difference_as_percent_of_the_mean_size": 4.1, "mean_absolute_difference_in_changes_between_members_as_percent_of_their_mean_size": null}, "RPBE against r²SCAN+rVV10": {"on_each_member's_sign": {"agree": 2, "disagree": 0}, "on_each_pair's_order": {"agree": 0, "disagree": 0, "too_close_to_tell": 1}, "mean_difference": 0.105, "mean_absolute_difference_as_percent_of_the_mean_size": 17.1, "mean_absolute_difference_in_changes_between_members_as_percent_of_their_mean_size": null}}}, {"quantity": "the largest rise on the whole way from the reactants to the products, any desorption included, in eV", "methods_and_checks": ["Plane-wave PAW DFT on slabs in the DFT code, with no zero-point terms. A learned potential proposed the structures, r²SCAN+rVV10 converged them, and any other method is a single point on those. This sort of step missed our check against measurements. Against 3 measured activation energies of hydrides' and HCl's sticking on Si(001) and Ge(001), with zero-point terms added and the lowest of our mechanisms for each, r²SCAN+rVV10 was off by 0.33 eV on average (98% of their mean size), and too low in each. On the same structures the error was 0.26 eV (77%) in HSE06-D3(BJ), 0.21 eV (62%) in rev-vdW-DF2, 0.19 eV (57%) in RPBE. An apparent activation energy of sticking is only a rough measure of the saddle's energy from the gas. RPBE has no dispersion term, so can put a state that dispersion binds, as it does a large adsorbed molecule, far too high. The methods' agreement is therefore also counted without it."], "members": [{"member": "(001)-2×1", "note": "Its own record lists a doubt.", "r²SCAN+rVV10": 0.62, "HSE06-D3(BJ)": 0.58, "rev-vdW-DF2": 0.6, "RPBE": 0.79}, {"member": "(001)-2×1 in a cell of four dimers", "note": "Its own record lists a doubt.", "r²SCAN+rVV10": 0.61, "HSE06-D3(BJ)": 0.57, "rev-vdW-DF2": 0.58, "RPBE": 0.78}], "agreement": {"margin": 0.03, "all methods but RPBE": {"on_each_member's_sign": {"agree": 2, "disagree": 0}, "on_each_pair's_order": {"agree": 0, "disagree": 0, "too_close_to_tell": 1}}, "all methods": {"on_each_member's_sign": {"agree": 2, "disagree": 0}, "on_each_pair's_order": {"agree": 0, "disagree": 0, "too_close_to_tell": 1}}, "HSE06-D3(BJ) against r²SCAN+rVV10": {"on_each_member's_sign": {"agree": 2, "disagree": 0}, "on_each_pair's_order": {"agree": 0, "disagree": 0, "too_close_to_tell": 1}, "mean_difference": -0.04, "mean_absolute_difference_as_percent_of_the_mean_size": 6.5, "mean_absolute_difference_in_changes_between_members_as_percent_of_their_mean_size": null}, "rev-vdW-DF2 against r²SCAN+rVV10": {"on_each_member's_sign": {"agree": 2, "disagree": 0}, "on_each_pair's_order": {"agree": 0, "disagree": 0, "too_close_to_tell": 1}, "mean_difference": -0.025, "mean_absolute_difference_as_percent_of_the_mean_size": 4.1, "mean_absolute_difference_in_changes_between_members_as_percent_of_their_mean_size": null}, "RPBE against r²SCAN+rVV10": {"on_each_member's_sign": {"agree": 2, "disagree": 0}, "on_each_pair's_order": {"agree": 0, "disagree": 0, "too_close_to_tell": 1}, "mean_difference": 0.17, "mean_absolute_difference_as_percent_of_the_mean_size": 27.6, "mean_absolute_difference_in_changes_between_members_as_percent_of_their_mean_size": null}}}, {"quantity": "the saddle's energy from the gas, in eV", "methods_and_checks": ["Plane-wave PAW DFT on slabs in the DFT code, with no zero-point terms. A learned potential proposed the structures, r²SCAN+rVV10 converged them, and any other method is a single point on those. This sort of step missed our check against measurements. Against 3 measured activation energies of hydrides' and HCl's sticking on Si(001) and Ge(001), with zero-point terms added and the lowest of our mechanisms for each, r²SCAN+rVV10 was off by 0.33 eV on average (98% of their mean size), and too low in each. On the same structures the error was 0.26 eV (77%) in HSE06-D3(BJ), 0.21 eV (62%) in rev-vdW-DF2, 0.19 eV (57%) in RPBE. An apparent activation energy of sticking is only a rough measure of the saddle's energy from the gas. RPBE has no dispersion term, so can put a state that dispersion binds, as it does a large adsorbed molecule, far too high. The methods' agreement is therefore also counted without it."], "members": [{"member": "(001)-2×1", "note": "Its own record lists a doubt.", "r²SCAN+rVV10": -0.09, "HSE06-D3(BJ)": -0.33, "rev-vdW-DF2": -0.08, "RPBE": 0.79}, {"member": "(001)-2×1 in a cell of four dimers", "note": "Its own record lists a doubt.", "r²SCAN+rVV10": -0.1, "HSE06-D3(BJ)": -0.34, "rev-vdW-DF2": -0.09, "RPBE": 0.78}], "agreement": {"margin": 0.03, "all methods but RPBE": {"on_each_member's_sign": {"agree": 2, "disagree": 0}, "on_each_pair's_order": {"agree": 0, "disagree": 0, "too_close_to_tell": 1}}, "all methods": {"on_each_member's_sign": {"agree": 0, "disagree": 2}, "on_each_pair's_order": {"agree": 0, "disagree": 0, "too_close_to_tell": 1}}, "HSE06-D3(BJ) against r²SCAN+rVV10": {"on_each_member's_sign": {"agree": 2, "disagree": 0}, "on_each_pair's_order": {"agree": 0, "disagree": 0, "too_close_to_tell": 1}, "mean_difference": -0.24, "mean_absolute_difference_as_percent_of_the_mean_size": 252.6, "mean_absolute_difference_in_changes_between_members_as_percent_of_their_mean_size": null}, "rev-vdW-DF2 against r²SCAN+rVV10": {"on_each_member's_sign": {"agree": 2, "disagree": 0}, "on_each_pair's_order": {"agree": 0, "disagree": 0, "too_close_to_tell": 1}, "mean_difference": 0.01, "mean_absolute_difference_as_percent_of_the_mean_size": 10.5, "mean_absolute_difference_in_changes_between_members_as_percent_of_their_mean_size": null}, "RPBE against r²SCAN+rVV10": {"on_each_member's_sign": {"agree": 0, "disagree": 2}, "on_each_pair's_order": {"agree": 0, "disagree": 0, "too_close_to_tell": 1}, "mean_difference": 0.88, "mean_absolute_difference_as_percent_of_the_mean_size": 926.3, "mean_absolute_difference_in_changes_between_members_as_percent_of_their_mean_size": null}}}, {"quantity": "the adsorption energy, in eV", "methods_and_checks": ["Plane-wave PAW DFT on slabs in the DFT code, with no zero-point terms. A learned potential proposed the structures, r²SCAN+rVV10 converged them, and any other method is a single point on those. This sort of step missed our check against measurements. Against 3 measured activation energies of hydrides' and HCl's sticking on Si(001) and Ge(001), with zero-point terms added and the lowest of our mechanisms for each, r²SCAN+rVV10 was off by 0.33 eV on average (98% of their mean size), and too low in each. On the same structures the error was 0.26 eV (77%) in HSE06-D3(BJ), 0.21 eV (62%) in rev-vdW-DF2, 0.19 eV (57%) in RPBE. An apparent activation energy of sticking is only a rough measure of the saddle's energy from the gas. RPBE has no dispersion term, so can put a state that dispersion binds, as it does a large adsorbed molecule, far too high. The methods' agreement is therefore also counted without it."], "members": [{"member": "(001)-2×1", "note": "Its own record lists a doubt.", "r²SCAN+rVV10": -0.71, "HSE06-D3(BJ)": -0.92, "rev-vdW-DF2": -0.67, "RPBE": 0.06}, {"member": "(001)-2×1 in a cell of four dimers", "note": "Its own record lists a doubt.", "r²SCAN+rVV10": -0.71, "HSE06-D3(BJ)": -0.92, "rev-vdW-DF2": -0.67, "RPBE": 0.07}], "agreement": {"margin": 0.03, "all methods but RPBE": {"on_each_member's_sign": {"agree": 2, "disagree": 0}, "on_each_pair's_order": {"agree": 0, "disagree": 0, "too_close_to_tell": 1}}, "all methods": {"on_each_member's_sign": {"agree": 0, "disagree": 2}, "on_each_pair's_order": {"agree": 0, "disagree": 0, "too_close_to_tell": 1}}, "HSE06-D3(BJ) against r²SCAN+rVV10": {"on_each_member's_sign": {"agree": 2, "disagree": 0}, "on_each_pair's_order": {"agree": 0, "disagree": 0, "too_close_to_tell": 1}, "mean_difference": -0.21, "mean_absolute_difference_as_percent_of_the_mean_size": 29.6, "mean_absolute_difference_in_changes_between_members_as_percent_of_their_mean_size": null}, "rev-vdW-DF2 against r²SCAN+rVV10": {"on_each_member's_sign": {"agree": 2, "disagree": 0}, "on_each_pair's_order": {"agree": 0, "disagree": 0, "too_close_to_tell": 1}, "mean_difference": 0.04, "mean_absolute_difference_as_percent_of_the_mean_size": 5.6, "mean_absolute_difference_in_changes_between_members_as_percent_of_their_mean_size": null}, "RPBE against r²SCAN+rVV10": {"on_each_member's_sign": {"agree": 0, "disagree": 2}, "on_each_pair's_order": {"agree": 0, "disagree": 0, "too_close_to_tell": 1}, "mean_difference": 0.775, "mean_absolute_difference_as_percent_of_the_mean_size": 109.2, "mean_absolute_difference_in_changes_between_members_as_percent_of_their_mean_size": null}}}, {"quantity": "the reaction energy, in eV", "methods_and_checks": ["Plane-wave PAW DFT on slabs in the DFT code, with no zero-point terms. A learned potential proposed the structures, r²SCAN+rVV10 converged them, and any other method is a single point on those. This sort of step missed our check against measurements. Against 3 measured activation energies of hydrides' and HCl's sticking on Si(001) and Ge(001), with zero-point terms added and the lowest of our mechanisms for each, r²SCAN+rVV10 was off by 0.33 eV on average (98% of their mean size), and too low in each. On the same structures the error was 0.26 eV (77%) in HSE06-D3(BJ), 0.21 eV (62%) in rev-vdW-DF2, 0.19 eV (57%) in RPBE. An apparent activation energy of sticking is only a rough measure of the saddle's energy from the gas. RPBE has no dispersion term, so can put a state that dispersion binds, as it does a large adsorbed molecule, far too high. The methods' agreement is therefore also counted without it."], "members": [{"member": "(001)-2×1", "note": "Its own record lists a doubt.", "r²SCAN+rVV10": -2.57, "HSE06-D3(BJ)": -2.76, "rev-vdW-DF2": -2.36, "RPBE": -1.74}, {"member": "(001)-2×1 in a cell of four dimers", "note": "Its own record lists a doubt.", "r²SCAN+rVV10": -2.58, "HSE06-D3(BJ)": -2.76, "rev-vdW-DF2": -2.37, "RPBE": -1.76}], "agreement": {"margin": 0.03, "all methods but RPBE": {"on_each_member's_sign": {"agree": 2, "disagree": 0}, "on_each_pair's_order": {"agree": 0, "disagree": 0, "too_close_to_tell": 1}}, "all methods": {"on_each_member's_sign": {"agree": 2, "disagree": 0}, "on_each_pair's_order": {"agree": 0, "disagree": 0, "too_close_to_tell": 1}}, "HSE06-D3(BJ) against r²SCAN+rVV10": {"on_each_member's_sign": {"agree": 2, "disagree": 0}, "on_each_pair's_order": {"agree": 0, "disagree": 0, "too_close_to_tell": 1}, "mean_difference": -0.185, "mean_absolute_difference_as_percent_of_the_mean_size": 7.2, "mean_absolute_difference_in_changes_between_members_as_percent_of_their_mean_size": null}, "rev-vdW-DF2 against r²SCAN+rVV10": {"on_each_member's_sign": {"agree": 2, "disagree": 0}, "on_each_pair's_order": {"agree": 0, "disagree": 0, "too_close_to_tell": 1}, "mean_difference": 0.21, "mean_absolute_difference_as_percent_of_the_mean_size": 8.2, "mean_absolute_difference_in_changes_between_members_as_percent_of_their_mean_size": null}, "RPBE against r²SCAN+rVV10": {"on_each_member's_sign": {"agree": 2, "disagree": 0}, "on_each_pair's_order": {"agree": 0, "disagree": 0, "too_close_to_tell": 1}, "mean_difference": 0.825, "mean_absolute_difference_as_percent_of_the_mean_size": 32.0, "mean_absolute_difference_in_changes_between_members_as_percent_of_their_mean_size": null}}}]}